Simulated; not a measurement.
{"formula": "La4Bi2O9", "space_group": "P1", "property": "band gap under pressure", "method": {"name": "r²SCAN, from cells of slightly less and more volume with the shape and atoms relaxed, at 0 K", "program": "dft", "known_error": "In our tests of r²SCAN on nine mostly stiff crystals without moments, the gap's dE/d ln V was on average 1.0 eV from the measured one and its dE/dP 7 meV per GPa, though a soft crystal's error per GPa can be many times that."}, "notes": ["The slopes leave out spin–orbit coupling, which can change them.", "The remaining notes are on the crystal's structure and ground state.", "With spin–orbit coupling a gap in r²SCAN is usually too narrow, so it needn't be nearer the real one than the gap without."], "caution": "The crystal's structure or ground state is in some doubt; see the notes after the results.", "values": {"gap_slope_with_pressure_meV_per_GPa": -36.3, "gap_slope_with_log_volume_eV": 1.98, "least_direct_gap_slope_with_log_volume_eV": 1.61, "hydrostatic_bulk_modulus_GPa": 54.5}, "structure": {"cell": {"a": 5.815, "b": 5.842, "c": 9.325, "alpha": 108.78, "beta": 93.94, "gamma": 92.45}, "sites": [["La", "1a", 0, 0, 0], ["La", "1a", 0.0092, 0.3597, 0.723], ["La", "1a", 0.0465, 0.6783, 0.3611], ["La", "1a", 0.5638, 0.4941, 0.0176], ["Bi", "1a", 0.4609, 0.8434, 0.7441], ["Bi", "1a", 0.6219, 0.0811, 0.3179], ["O", "1a", 0.1668, 0.598, 0.5796], ["O", "1a", 0.2702, 0.1703, 0.8591], ["O", "1a", 0.2928, 0.7077, 0.9003], ["O", "1a", 0.3832, 0.7468, 0.2599], ["O", "1a", 0.7608, 0.6578, 0.844], ["O", "1a", 0.7666, 0.1747, 0.8648], ["O", "1a", 0.8241, 0.8332, 0.1748], ["O", "1a", 0.837, 0.3302, 0.2028], ["O", "1a", 0.8519, 0.0498, 0.4926]], "relaxed_in": "r²SCAN", "starting_structure": "a calculated one from the Materials Project"}, "ground_state": {"method": "r²SCAN", "program": "dft", "energy_above_hull_meV_per_atom": 96, "band_gap_eV": 2.89, "band_gap_with_spin_orbit_eV": 2.76, "magnetic_order": "none"}, "notes_on_the_results": {"notes": ["With 2% less and more volume (steps of 0.02 in ln V), and the shape and atoms relaxed, the pressure changes by +1.09 and −1.09 GPa, which is a bulk modulus of 54.5 GPa. Each 1% of volume changes a by 0.38%, b by 0.32% and c by 0.35%, and the angles too.", "The r²SCAN gap changes by −40 meV when squeezed and by +39 meV when stretched, so dE/d ln V is 1.98 eV and dE/dP is −36.3 meV per GPa.", "The least direct gap changes by −32 meV when squeezed and by +32 meV when stretched, so its dE/d ln V is 1.61 eV and its dE/dP is −29.5 meV per GPa.", "The remaining notes are on the crystal's structure and ground state.", "The crystal's relaxation moved far from the starting structure.", "Without spin–orbit coupling, a wide gap in r²SCAN of an oxide of Bi is typically within about 10% of the measured edge of absorption."]}, "run_times": {"this_property": ["r²SCAN relaxation in a fixed cell, 11 runs (15 atoms, 150 k-points): from 55 s (4 steps) to 2.4 min (7 steps) on 16 vCPUs, summing to 15 min.", "r²SCAN single point with band energies, 3 runs (15 atoms, 36 k-points, bands at 86 k-points): 15 to 23 s each on 16 vCPUs (AMD EPYC), summing to 54 s.", "Together these used 4.2 vCPU-hours."]}}